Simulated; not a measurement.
{"formula": "Tl2ZnPu3O12", "space_group": "C2/m", "property": "effective masses", "method": {"name": "r²SCAN without spin–orbit coupling or phonons, as the bare bands' conductivity masses, averaged over each edge's carriers at 300 K", "program": "The DFT code and BoltzTraP2 26.3.1"}, "notes": ["A carrier's mass is the harmonic mean over directions.", "The distance to the next band is the least at one k-point, among the states within 0.1 eV of the edge.", "The moments are held in their order, which a real crystal may have lost at 300 K. Another order, even of nearly the same energy, can halve or double a heavy mass.", "Values are capped at 50 mₑ. A heavier mass is only rough, and the interpolation's noise can make it far too light.", "In reality an actinide's 5f bands are much changed by spin–orbit coupling and by correlation, which are left out, so the figures for any edge that is made of them are only a rough guide.", "The remaining notes are on the crystal's structure and ground state.", "A partly filled 5f shell has several states in r²SCAN, and a calculation can end in one that is up to 0.1 eV per atom above the lowest, with another gap and another ranking of the magnetic orders. An order of the 5f electrons can distort a crystal far more here than it really does: in our tests it strained a cubic one by 3.5%.", "r²SCAN puts the filled 5f levels of plutonium too high and the empty ones too low, so the real gap may be much wider than r²SCAN's, as it was by 1.5 to 2 eV in our tests of three dioxides.", "With spin–orbit coupling a gap in r²SCAN is usually too narrow, so it needn't be nearer the real one than the gap without.", "r²SCAN can choose the wrong magnetic order, or give one to a crystal that really has none."], "caution": "Some of these results are doubtful; see the notes after them.", "structure": {"cell": {"a": 12.485, "b": 7.873, "c": 7.294, "beta": 120.6}, "sites": [["Tl", "4i", 0.3387, 0, 0.5037], ["Zn", "2a", 0, 0, 0], ["Pu", "2c", 0, 0, 0.5], ["Pu", "4e", 0.25, 0.25, 0], ["O", "4i", 0.0659, 0, 0.325], ["O", "4i", 0.3165, 0, 0.0693], ["O", "8j", 0.1285, 0.1861, 0.0602], ["O", "8j", 0.1324, 0.2011, 0.6825]], "relaxed_in": "r²SCAN", "starting_structure": "a calculated one from the Alexandria database"}, "values": {"electron_mass_mₑ": 8.6, "electron_masses_by_direction_mₑ": {"along b": 3.3, "at 10° from the normal to the ab plane": 29, "at 10° from a": "over 50"}, "electron_density_of_states_mass_mₑ": 6.8, "effective_density_of_conduction_states_at_300_K_per_cm3": 4.4e+20, "distance_to_the_next_conduction_band_of_its_spin_eV": 0.04, "hole_mass_mₑ": 6.8, "hole_masses_by_direction_mₑ": {"along b": 2.4, "at 11° from the normal to the bc plane": "over 50", "at 11° from c": "over 50"}, "hole_density_of_states_mass_mₑ": 7.2, "effective_density_of_valence_states_at_300_K_per_cm3": 4.9e+20, "distance_to_the_next_valence_band_of_its_spin_eV": 0.39}, "ground_state": {"method": "r²SCAN", "program": "dft", "energy_above_hull_meV_per_atom": 124, "magnetic_order": "antiferromagnetic", "kind_of_order_is_decided_in_this_method": false}, "notes_on_the_results": {"notes": ["Electrons: 3.29 mₑ along b, 28.6 at 10° from the normal to the ab plane and 89 at 10° from a, with a harmonic mean of 8.56. Their density-of-states mass, with all bands and valleys, is 6.80 mₑ. At the edge's own wavevector, the next band of its spin lies 0.09 eV higher. Among the states within 0.1 eV of the edge, that vertical distance falls to about 0.04 eV.", "Holes: 2.38 mₑ along b, 67 at 11° from the normal to the bc plane and 130 at 11° from c, with a harmonic mean of 6.78. Their density-of-states mass, with all bands and valleys, is 7.25 mₑ. At the edge's own wavevector, the next band of its spin lies 0.62 eV lower. Among the states within 0.1 eV of the edge, that vertical distance falls to about 0.39 eV.", "The gap of these bands, 0.95 eV, is well under HSE06's, 2.54, so their edges may be other states than the real ones, or have other shapes.", "The magnetic cell is twice as large as the crystal's primitive cell. That folds the bands, so the next band can be the same one, brought from another wavevector.", "The remaining notes are on the crystal's structure and ground state.", "The crystal's relaxation began in space group R-3m with 18 atoms in the primitive cell, and didn't keep that symmetry.", "The ground state's moments on plutonium are the spins alone, without the orbital moments that spin–orbit coupling brings. The real moments on plutonium, and their order, may be quite different, or they may vanish.", "Against the structure on which the magnetic orders were first compared, the lowest one's relaxation strains the crystal by up to 1.1% and shifts atoms by up to 0.71 Å.", "The ground state's band edges weren't searched for again with spin–orbit coupling, so its gap with that may be too wide."], "on_the_method": {"known_error": "We have no test on magnets or on bands as narrow as its electrons' and holes', whose masses depend strongly on the functional, and whose real carriers often hop as small polarons."}}, "run_times": {"this_property": ["r²SCAN single point with band energies, 6 runs (36 atoms, 75 k-points, spin-polarised): from 2.3 min (bands at 32 k-points) to 20 min (bands at 160 k-points) on 16 vCPUs, summing to 64 min.", "BoltzTraP2, band interpolation and Boltzmann transport (36 atoms, 20 bands, 188 irreducible k-points): 4 s on 4 vCPUs (Intel Xeon).", "Together these used 17 vCPU-hours."]}}